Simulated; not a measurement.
{"formula": "Ba3Sc2O7", "space_group": "I4/mmm", "property": "magnetocrystalline anisotropy and orbital moments", "method": {"name": "r²SCAN with spin–orbit coupling, by second variation with a local stand-in for r²SCAN's exchange–correlation kernel in the spins' response", "program": "dft", "known_error": "On 20 ferromagnetic metals in our tests, given their measured structures and orders, it had the measured easy direction for 15 and the anisotropy constant within a factor of two for 10, but another order can reverse its sign."}, "notes": ["These values belong to the calculated collinear order, which may well not be the real one, and another order would have others.", "The finest k-mesh has 1,944 points, with 111 empty bands and a smearing of 0.1 eV.", "An element's sites are numbered as they come in the structure.", "The remaining notes are on the crystal's structure and ground state.", "Without a U, r²SCAN can turn an insulating oxide or halide with moments into a metal.", "r²SCAN can give a metal moments that are too large, or that the real one lacks, and can choose the wrong order."], "caution": "The crystal's structure or ground state is in some doubt; see the notes after the results.", "values": {"anisotropy_constant_MJ_per_m3": null}, "structure": {"cell": {"a": 4.179, "c": 21.649}, "sites": [["Ba", "2a", 0, 0, 0], ["Ba", "4e", 0, 0, 0.1832], ["Sc", "4e", 0, 0, 0.4031], ["O", "2b", 0, 0, 0.5], ["O", "4e", 0, 0, 0.3058], ["O", "8g", 0, 0.5, 0.096]], "relaxed_in": "r²SCAN", "starting_structure": "a calculated one from the Alexandria database"}, "ground_state": {"method": "r²SCAN", "program": "dft", "energy_above_hull_meV_per_atom": 81, "magnetic_order": "ferromagnetic", "kind_of_order_is_decided_in_this_method": false}, "notes_on_the_results": {"notes": ["None of the figures below is given as a value, since it is an oxide or a halide that comes out as a metal, which is often false and then spoils the anisotropy.", "Spin–orbit coupling is added to the collinear state by second variation. In r²SCAN the spin moments within atomic spheres are O1 0.38, O2 0.28, O3 0.27 μB. The net spin moment gives μ₀M = 0.12 T.", "The spins come out lying in the plane at right angles to c. Along c they cost 0.0029 meV per magnetic atom more, so K = −0.0171 MJ/m³, to within about 0.0385 from the k-points and their smearing.", "Orbital moments within atomic spheres, in second variation, with the spins along c and then along a, and positive where parallel to the atom's spin: O1 0.008 and 0.006; O2 0.009 and 0.005; O3 0.004 and 0.006 μB.", "The remaining notes are on the crystal's structure and ground state.", "The magnetic order is undecided, since the lowest states are too close to rank with confidence."]}, "run_times": {"this_property": ["r²SCAN single point with force-theorem magnetic anisotropy, 2 runs (12 atoms, 243 k-points, spin-polarised): 22 s and 52 s (1,944-point k-mesh for the non-self-consistent bands) on 16 vCPUs (AMD EPYC).", "pymatgen, Ewald sums of magnetic dipoles: 1 s on 4 vCPUs (Intel Xeon).", "Together these used 20 vCPU-minutes."]}}